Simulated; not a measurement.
{"formula": "W2MoTe6", "space_group": "P3m1", "property": "band gap", "method": {"name": "HSE06, without phonons or spin–orbit coupling, but for the values that name the coupling", "program": "dft", "known_error": "In our tests on 150 semiconductors to which it gave 1 to 4 eV, HSE06 missed the measured gap by 0.3 eV on average, and was up to about 1 eV too narrow in ionic ones."}, "notes": ["HSE06's band edges were sought on its k-mesh, at points where the ground state's bands lie at or near their edges, and where its own levels pointed to a narrower gap. So a place that symmetry doesn't fix is usually taken from those bands, and is only rough.", "The change that spin–orbit coupling makes to the gap is from HSE06 made self-consistent with it.", "In our tests on 16 gaps under 4 eV, HSE06 with the coupling was 0.2 eV narrower than measured on average, and it can be 1 eV narrower in an ionic crystal.", "Coordinates of k are in the reciprocal axes of the conventional cell."], "values": {"band_gap_eV": 1.25, "gap_type": "indirect, but nearly direct", "valence_top_at": "H", "conduction_bottom_at": "near k = (0.2, 0.2, 0)", "least_direct_gap_eV": 1.26, "least_direct_gap_at": "H", "band_gap_with_spin_orbit_eV": 0.92, "gap_type_with_spin_orbit": "direct, or nearly so", "least_direct_gap_with_spin_orbit_eV": 0.92}, "structure": {"cell": {"a": 3.538, "c": 22.046}, "sites": [["W", "1a", 0, 0, 0], ["W", "1b", "1/3", "2/3", 0.3224], ["Mo", "1a", 0, 0, 0.6445], ["Te", "1a", 0, 0, 0.2408], ["Te", "1a", 0, 0, 0.404], ["Te", "1b", "1/3", "2/3", 0.0816], ["Te", "1b", "1/3", "2/3", 0.563], ["Te", "1b", "1/3", "2/3", 0.7259], ["Te", "1b", "1/3", "2/3", 0.9184]], "relaxed_in": "r²SCAN+rVV10", "starting_structure": "a calculated one from the Alexandria database"}, "ground_state": {"method": "r²SCAN+rVV10", "program": "dft", "energy_above_hull_meV_per_atom": 32, "band_gap_eV": 0.96, "band_gap_with_spin_orbit_eV": 0.73, "magnetic_order": "none"}, "run_times": {"this_property": ["HSE06 single point with band energies, 2 runs (9 atoms): 15 s (25 k-points, bands at 1 k-point) and 70 s (144 k-points, bands at 5 k-points) on 16 vCPUs (AMD EPYC).", "HSE06 single point (9 atoms, 144 k-points): 32 s on 16 vCPUs (AMD EPYC).", "HSE06+SOC single point with band energies (9 atoms, 25 k-points, bands at 1 k-point): 2.0 min on 16 vCPUs (AMD EPYC).", "Together these used 63 vCPU-minutes."]}}